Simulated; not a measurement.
{"formula": "Tl2CdBr2F2", "space_group": "I4/mmm", "property": "band gap", "method": {"name": "HSE06, without phonons or spin–orbit coupling, but for the values that name the coupling", "program": "dft", "known_error": "In our tests on 150 semiconductors to which it gave 1 to 4 eV, HSE06 missed the measured gap by 0.3 eV on average, and was up to about 1 eV too narrow in ionic ones."}, "notes": ["HSE06's band edges were sought on its k-mesh, at points where the ground state's bands lie at or near their edges, and where its own levels pointed to a narrower gap. So a place that symmetry doesn't fix is usually taken from those bands, and is only rough.", "The change that spin–orbit coupling makes to the gap is from HSE06 made self-consistent with it.", "In our tests on five halides of Tl or Pb, HSE06's gap with the coupling was 0.4 to 1.0 eV narrower than the measured one.", "Coordinates of k are in the reciprocal axes of the conventional cell."], "structure": {"cell": {"a": 4.557, "c": 16.041}, "sites": [["Tl", "4e", 0, 0, 0.3788], ["Cd", "2a", 0, 0, 0], ["Br", "4e", 0, 0, 0.1687], ["F", "4c", 0, 0.5, 0]], "relaxed_in": "r²SCAN+rVV10", "starting_structure": "a calculated one from the Alexandria database"}, "values": {"band_gap_eV": 2.96, "gap_type": "indirect", "valence_top_at": "near k = (0.46, 0, 1)", "conduction_bottom_at": "zone-boundary point k = (0, 0, 1)", "least_direct_gap_eV": 4.03, "least_direct_gap_at": "near k = (0.15, 0.13, 1)", "band_gap_with_spin_orbit_eV": 2.85, "least_direct_gap_with_spin_orbit_eV": 3.86}, "ground_state": {"method": "r²SCAN+rVV10", "program": "dft", "energy_above_hull_meV_per_atom": 22, "band_gap_eV": 2.45, "band_gap_with_spin_orbit_eV": 2.35, "magnetic_order": "none"}, "run_times": {"this_property": ["HSE06 single point with band energies, 2 runs (7 atoms): 11 s (25 k-points, bands at 4 k-points) and 12 s (75 k-points, bands at 5 k-points) on 16 vCPUs (Intel Xeon).", "HSE06+SOC single point with band energies (7 atoms, 25 k-points, bands at 4 k-points): 76 s on 16 vCPUs (Intel Xeon).", "Together these used 26 vCPU-minutes."]}}